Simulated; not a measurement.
{"formula": "BaYb2CuO5", "space_group": "Pnma", "property": "a calculation that gave no result", "of": "relaxed structure and ground state", "method": {"name": "rVV10", "program": "VASP 6.6.1", "in_general": "The crystal is relaxed with density functional theory in VASP, a plane-wave PAW code, using rVV10, a nonlocal van der Waals functional, with spin. DFT starts from a learned potential's guess (PET-MAD or PET-OMat) where that lies near the starting structure, and from the starting structure too where the guess goes far. A few collinear magnetic orders are tried wherever a moment survives, and the relaxation keeps the starting symmetry unless such an order lowers it. All this is at 0 K, for perfectly ordered crystals, without zero-point energy, spin–orbit coupling or a Hubbard U. VASP gives the energies, forces and stresses, and our own optimiser moves the atoms and the cell, with the stress corrected for the finite cutoff."}, "notes": ["Its times may leave out other runs that it had begun."], "structure": {"relaxed_in": null, "starting_structure": "a measured one from the Crystallography Open Database", "before_relaxation": {"space_group": "Pnma", "cell": {"a": 12.065, "b": 5.615, "c": 7.057}, "sites": [["Ba", "4c", 0.0952, 0.25, 0.0708], ["Yb", "4c", 0.2116, 0.25, 0.6176], ["Yb", "4c", 0.4262, 0.25, 0.8972], ["Cu", "4c", 0.3406, 0.25, 0.2874], ["O", "4c", 0.3989, 0.25, 0.5847], ["O", "8d", 0.0671, 0.5065, 0.6649], ["O", "8d", 0.2279, 0.0025, 0.3594]]}}, "notes_on_the_results": {"notes": ["It was stopped before it finished."]}, "run_times": {"this_calculation": ["The learned potential PET-MAD, first guess at the structure, which DFT may not use (36 atoms): 11 s on 4 vCPUs (Intel Xeon).", "VASP, rVV10 single point (36 atoms, 12 k-points, spin-polarised, light settings): 1.7 h on 32 vCPUs (AMD EPYC).", "The learned potential PET-OMat, finite-difference Hessian to precondition DFT's relaxation (36 atoms): 10 s on 4 vCPUs (Intel Xeon).", "VASP, rVV10 relaxation, unfinished (36 atoms, 48 k-points, spin-polarised): 5.0 h on 32 vCPUs (AMD EPYC).", "Together these used 215 vCPU-hours."]}}